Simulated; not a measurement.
{"formula": "LaFeSi", "space_group": "P4/nmm", "property": "magnetic ground state among collinear orders", "method": {"name": "r²SCAN", "program": "dft", "known_error": "On metals of V to Ni other than oxides and halides in our tests, it told rightly whether a magnet has a net moment or is an antiferromagnet in 82 of 96, made strong magnets' net moments 14% too large on average, and gave moments to 13 of 22 that have no magnetic order."}, "notes": ["The moments are spins alone, and a site's is that within a sphere whose radius is about 0.4 of its atom's shortest bond.", "r²SCAN puts the magnetic metals Cr, Fe and Co too low in energy beside many of their compounds, so one that has been made can seem unstable, most of all where that element is among its competing phases.", "r²SCAN can give a metal moments that are too large, or that the real one lacks, and can choose the wrong order."], "caution": "Some of these results are doubtful; see the notes after them.", "values": {"magnetic_order": "antiferromagnetic", "kind_of_order_is_decided_in_this_method": true, "net_moment_μB_per_formula_unit": 0.0, "site_moments_μB": {"Fe": [2.42, -2.42]}, "list_of_orders": [{"order": "the ground state's order (spins opposed in half of the Fe–Fe pairs at 2.96 Å, all at 4.19 Å and none at 7.05 Å)", "energy_meV_per_magnetic_atom": -186}, {"order": "spins opposed in half of the Fe–Fe pairs at 2.96 Å, all at 4.19 Å and all at 7.05 Å", "energy_meV_per_magnetic_atom": -178}, {"order": "spins opposed in all of the Fe–Fe pairs at 2.96 Å, none at 4.19 Å and all at 7.05 Å", "energy_meV_per_magnetic_atom": -120}, {"order": "spins opposed in all of the Fe–Fe pairs at 2.96 Å, none at 4.19 Å and none at 7.05 Å", "energy_meV_per_magnetic_atom": -115}, {"order": "parallel spins", "energy_meV_per_magnetic_atom": 0}]}, "structure": {"origin_choice": 2, "cell": {"a": 4.193, "c": 7.052}, "sites": [["La", "2c", 0.25, 0.25, 0.3192], ["Fe", "2a", 0.75, 0.25, 0], ["Si", "2c", 0.25, 0.25, 0.8273]], "relaxed_in": "r²SCAN", "starting_structure": "a calculated one from the Materials Project"}, "measured": ["Measurements find no magnetic order, by magnetisation and susceptibility measurements, on a polycrystal (a Pauli paramagnet; Nikitin et al., Physics of the Solid State, 1997)."], "ground_state": {"method": "r²SCAN", "program": "dft", "energy_above_hull_meV_per_atom": 62}, "notes_on_the_results": {"notes": ["By their coarse meshes of k-points, the list's energies can be several meV off.", "Spins are opposed in half of the Fe–Fe pairs at 2.96 Å and in all at 4.19 Å. The spins form alternating (110) layers, 3.0 Å apart.", "This is the lowest state found from 24 collinear starts. The list's distances and energies, per Fe, are from rougher runs with fewer k-points, on one structure close to the final one. With the two compared states relaxed and with the full k-points, this state lies 152 meV per Fe below the state without moments. The list leaves out further states, from −80 up.", "In its magnetic order, a distortion strains the crystal by up to 0.8%, which is averaged out in the structure that is given."]}}